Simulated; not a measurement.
{"material": "amorphous SiO₂/largely crystalline HfO₂ with an oxide layer of 75% Li and 25% Ta", "family": "dipole layers between amorphous silica and largely crystalline hafnia", "design": {"dopant": "Ta", "codopant": "Li", "share": 75}, "added_cations_1e14_per_cm2": {"Li": 5.44, "Ta": 1.81}, "method": "Learned potentials made this structure. NEP89 quenched the two films, and PET-MAD relaxed them, and then, with every mass set to 25 u, melted the middle of the stack at 5000 K, held it at 3200 K for 4.5 ps, cooled it to 1400 K in 9 ps and then to 100 K, and relaxed it. r²SCAN at 500 eV (PAW, Γ point, dipole correction) then relaxed it for up to 12 steps, towards 0.12 eV/Å. Atoms tagged 0 stayed where the potentials put them, and those tagged 2 moved as one body. The undoped stacks' and crystalline oxides' values were calculated beforehand in the DFT code, with the same PAW files. A threshold shift is the vacuum step of a blank, which is the same stack with a layer of HfO₂, less this stack's.", "check_against_measurements": "This method missed its check: for six elements, differences between mean shifts were 0.32 V off, where 0.25 was allowed and predicting no change gives 0.44. That supports a large change's direction, and not its size. The other quantities are unchecked. No measured shift was compared for Li.", "limits": "There is no silicon channel, gate metal or fixed charge, and the layer was put at the interface by hand. The potentials have no explicit long-range electrostatics. PET-MAD's energies favour large dipoles more than r²SCAN's do, so it probably exaggerates differences between layers. The slab's free faces can set its gap. The melt's height is fixed by an assumed volume for each oxide, which the added thickness mostly repeats.", "note": "This is one small glass. Its step scatters from glass to glass by 0.6 to 1.2 V, depending on the layer, so only the mean of many is a prediction. A state's shares are as the DFT code divides it among the atoms, and another division would give other shares.", "zero_of_the_shifts": "The blank only adds HfO₂ to HfO₂, which should shift nothing, yet its vacuum step lies 0.26 ± 0.05 V from that of the stack with no layer, for an unknown cause. So the zero of these shifts is unsure by about that much, and those from the blank were mostly more negative than the measured ones.", "threshold_shift_of_all_cells_V": {"mean": -0.899, "standard_error": 0.077, "cells": 127, "mean_from_the_stack_with_no_layer": -0.644}, "r2SCAN": {"vacuum_step_hafnia_less_silica_eV": -0.718, "slab_gap_eV": 3.839, "highest_filled_state_shares": {"O": 0.93, "Si": 0.0, "Hf": 0.05, "Li": 0.02, "Ta": 0.0}, "lowest_empty_state_shares": {"O": 0.37, "Si": 0.0, "Hf": 0.12, "Li": 0.0, "Ta": 0.52}, "threshold_shift_V": -0.853, "largest_force_left_eV_per_angstrom": 0.116, "dopants": {"Li": {"effective_coordination_number": 3.28, "oxygen_bond_angstrom": 1.988, "share_of_its_oxygens_on_Si": 0.5, "share_of_its_oxygens_on_Hf": 0.5}, "Ta": {"effective_coordination_number": 5.34, "oxygen_bond_angstrom": 1.946, "share_of_its_oxygens_on_Si": 0.36, "share_of_its_oxygens_on_Hf": 0.64}}, "Si_O_Si_bridges": 42, "oxygens_on_one_Si": 12, "O_O_bonds": 0}, "structure_from_the_learned_potentials": {"cell_angstrom": [10.5, 10.5, 28.0], "elements": "O Si Si O O Si Si O O Si O O O O O O Si Si O O O O O Si O O O O O Si O O Si Si Si O O O O O Si O Si O O Si O Si O O O O O O Si Si Si O Si O Si O O O O O Si Si Si O O O O O O O Hf O O Hf Hf O Hf O Hf O O Hf O O O Hf O O Hf O Hf O O Hf O O O O Hf O O O Hf Hf O O O Hf O Hf O Hf O O O Hf O Hf O Hf O O O Hf O O Hf O O Hf O Hf O O O Hf O O Li Ta O Li O Li Ta O O O Li Li O O Li O", "tags": "0111011010010010000011001111000001011000110100110100011000110100110110001221211212112121121222211112112222122112222121112112211212111221221121221111111111111111", "positions_angstrom": [[3.617, 1.126, 7.345], [6.938, 10.198, 13.005], [8.686, 7.91, 12.147], [7.385, 8.892, 12.076], [2.63, 7.328, 5.518], [4.974, 6.082, 12.38], [1.549, 1.476, 10.816], [6.095, 4.151, 5.756], [7.786, 2.786, 11.975], [1.507, 3.139, 6.141], [9.418, 0.23, 5.972], [1.891, 8.151, 10.0], [2.141, 4.634, 5.902], [0.182, 6.115, 5.964], [6.069, 2.707, 10.077], [10.441, 2.784, 5.809], [6.279, 2.517, 5.946], [1.749, 6.162, 6.294], [7.219, 9.412, 6.824], [8.988, 1.961, 7.895], [1.964, 10.495, 11.368], [8.346, 0.428, 13.377], [2.459, 2.173, 5.245], [8.832, 9.543, 6.925], [6.204, 0.699, 11.915], [4.139, 8.788, 10.831], [8.826, 7.541, 10.568], [2.094, 8.442, 12.726], [9.32, 8.074, 6.529], [2.61, 7.685, 8.614], [4.846, 8.746, 6.285], [6.202, 2.205, 7.545], [6.778, 5.261, 6.746], [9.338, 0.275, 14.67], [9.443, 6.507, 6.9], [8.032, 0.862, 10.095], [3.312, 9.478, 15.423], [1.699, 2.822, 7.736], [9.465, 6.393, 8.532], [7.808, 2.2, 5.494], [0.666, 8.795, 13.562], [5.648, 6.61, 10.935], [3.26, 8.761, 6.062], [0.41, 5.68, 10.774], [5.09, 1.649, 5.229], [9.194, 1.832, 6.27], [2.813, 1.675, 9.805], [2.543, 9.014, 11.255], [9.324, 9.931, 8.424], [5.043, 7.323, 13.377], [3.969, 6.852, 8.928], [2.619, 8.9, 7.54], [6.53, 4.688, 8.246], [0.168, 1.256, 9.919], [7.007, 1.772, 11.013], [3.077, 2.262, 8.372], [6.088, 8.315, 7.191], [6.265, 6.781, 6.701], [9.543, 6.11, 10.121], [1.458, 2.665, 11.836], [3.602, 1.123, 5.714], [6.061, 4.943, 12.869], [8.343, 5.433, 6.401], [1.749, 6.509, 7.902], [3.502, 5.493, 12.198], [0.378, 10.262, 14.266], [5.746, 3.326, 8.623], [9.334, 0.944, 9.113], [4.976, 7.667, 9.952], [5.972, 8.356, 8.824], [3.092, 10.142, 5.212], [4.138, 3.494, 8.472], [9.624, 5.905, 19.034], [0.357, 7.836, 20.765], [0.406, 9.587, 22.72], [8.786, 8.105, 17.991], [1.772, 9.585, 21.245], [7.329, 4.132, 17.18], [0.492, 7.528, 14.515], [7.021, 2.578, 21.263], [0.061, 7.633, 18.705], [5.609, 0.833, 20.775], [7.754, 9.496, 17.143], [4.675, 3.389, 16.902], [9.612, 4.33, 22.355], [3.577, 6.707, 15.528], [8.464, 9.583, 22.785], [0.37, 4.484, 18.464], [8.443, 5.024, 10.703], [8.132, 4.328, 20.977], [2.136, 4.334, 17.267], [7.02, 6.08, 21.263], [3.207, 9.583, 22.779], [8.466, 6.083, 22.785], [1.771, 2.584, 21.242], [6.386, 9.624, 19.06], [2.46, 9.588, 17.167], [1.588, 2.621, 19.157], [8.949, 4.246, 13.895], [7.024, 9.58, 21.259], [1.18, 9.633, 19.042], [1.312, 7.853, 17.101], [5.65, 2.579, 22.736], [5.605, 4.328, 20.777], [1.77, 6.085, 21.245], [2.887, 7.836, 20.961], [6.764, 6.068, 19.114], [8.135, 7.83, 20.972], [9.611, 7.832, 22.355], [5.724, 4.2, 18.436], [3.678, 8.227, 18.077], [5.606, 7.824, 20.776], [8.465, 2.578, 22.788], [9.613, 0.832, 22.354], [5.651, 6.077, 22.736], [4.835, 8.302, 15.08], [0.355, 4.334, 20.764], [8.159, 2.323, 17.149], [6.615, 0.872, 17.092], [9.71, 2.817, 18.298], [0.408, 2.585, 22.721], [3.057, 2.535, 17.634], [6.899, 2.431, 19.086], [4.354, 4.333, 22.357], [5.65, 9.581, 22.726], [2.781, 6.31, 17.264], [1.633, 6.153, 19.105], [2.889, 0.833, 20.959], [6.138, 8.152, 16.744], [4.354, 7.832, 22.357], [8.575, 6.566, 13.041], [10.257, 5.228, 16.587], [0.269, 1.006, 18.657], [2.885, 4.337, 20.961], [0.407, 6.083, 22.721], [5.5, 7.598, 18.644], [0.36, 0.838, 20.763], [4.355, 0.832, 22.356], [8.988, 0.39, 18.042], [1.574, 1.005, 17.101], [8.137, 0.831, 20.968], [10.238, 5.659, 14.676], [3.208, 2.584, 22.772], [3.208, 6.086, 22.776], [2.196, 5.78, 10.884], [7.859, 4.614, 12.469], [8.716, 9.502, 15.466], [2.528, 6.382, 13.825], [1.221, 4.916, 13.773], [0.435, 4.186, 12.078], [5.555, 0.958, 18.721], [6.017, 9.761, 14.218], [4.453, 5.836, 18.282], [3.971, 0.468, 17.837], [2.562, 3.867, 12.889], [8.231, 5.845, 17.825], [4.389, 2.54, 19.19], [10.005, 8.768, 12.429], [7.805, 9.135, 9.946], [9.176, 1.628, 15.55]]}, "structure_after_r2SCAN": {"cell_angstrom": [10.5, 10.5, 28.0], "elements": "O Si Si O O Si Si O O Si O O O O O O Si Si O O O O O Si O O O O O Si O O Si Si Si O O O O O Si O Si O O Si O Si O O O O O O Si Si Si O Si O Si O O O O O Si Si Si O O O O O O O Hf O O Hf Hf O Hf O Hf O O Hf O O O Hf O O Hf O Hf O O Hf O O O O Hf O O O Hf Hf O O O Hf O Hf O Hf O O O Hf O Hf O Hf O O O Hf O O Hf O O Hf O Hf O O O Hf O O Li Ta O Li O Li Ta O O O Li Li O O Li O", "tags": "0111011010010010000011001111000001011000110100110100011000110100110110001221211212112121121222211112112222122112222121112112211212111221221121221111111111111111", "positions_angstrom": [[3.617, 1.126, 7.345], [7.065, 10.284, 13.024], [8.603, 7.967, 12.069], [7.44, 9.096, 11.928], [2.63, 7.328, 5.518], [5.078, 6.003, 12.307], [1.56, 1.428, 10.816], [6.095, 4.151, 5.756], [8.003, 2.87, 11.887], [1.507, 3.139, 6.141], [9.418, 0.23, 5.972], [1.887, 8.122, 10.004], [2.141, 4.634, 5.902], [0.182, 6.115, 5.964], [6.098, 2.73, 10.086], [10.441, 2.784, 5.809], [6.279, 2.517, 5.946], [1.749, 6.162, 6.294], [7.219, 9.412, 6.824], [8.988, 1.961, 7.895], [1.977, 10.45, 11.374], [8.513, 0.428, 13.418], [2.459, 2.173, 5.245], [8.832, 9.543, 6.925], [6.303, 0.886, 12.065], [4.149, 8.766, 10.825], [8.836, 7.638, 10.496], [2.108, 8.307, 12.673], [9.32, 8.074, 6.529], [2.61, 7.685, 8.614], [4.846, 8.746, 6.285], [6.202, 2.205, 7.545], [6.778, 5.261, 6.746], [9.545, 0.156, 14.66], [9.443, 6.507, 6.9], [8.029, 0.882, 10.094], [3.688, 9.173, 15.502], [1.699, 2.822, 7.736], [9.465, 6.393, 8.532], [7.808, 2.2, 5.494], [0.721, 8.601, 13.57], [5.716, 6.606, 10.888], [3.26, 8.761, 6.062], [0.284, 5.7, 10.916], [5.09, 1.649, 5.229], [9.194, 1.832, 6.27], [2.81, 1.641, 9.791], [2.558, 8.977, 11.253], [9.324, 9.931, 8.424], [5.136, 7.213, 13.348], [3.969, 6.852, 8.928], [2.619, 8.9, 7.54], [6.53, 4.688, 8.246], [0.178, 1.22, 9.919], [7.09, 1.864, 11.042], [3.077, 2.262, 8.372], [6.088, 8.315, 7.191], [6.265, 6.781, 6.701], [9.496, 6.165, 10.12], [1.482, 2.6, 11.853], [3.602, 1.123, 5.714], [6.115, 4.807, 12.77], [8.343, 5.433, 6.401], [1.749, 6.509, 7.902], [3.593, 5.454, 12.123], [0.551, 10.096, 14.227], [5.746, 3.326, 8.623], [9.333, 0.942, 9.116], [4.986, 7.65, 9.942], [5.972, 8.356, 8.824], [3.092, 10.142, 5.212], [4.138, 3.494, 8.472], [10.1, 5.605, 19.15], [0.84, 7.516, 20.832], [0.888, 9.267, 22.787], [9.323, 7.764, 17.901], [2.254, 9.266, 21.312], [7.781, 3.834, 17.262], [0.592, 7.339, 14.547], [7.503, 2.259, 21.331], [0.544, 7.312, 18.766], [6.092, 0.514, 20.842], [8.211, 9.186, 17.218], [5.103, 3.145, 16.968], [10.095, 4.01, 22.423], [4.086, 6.428, 15.642], [8.947, 9.263, 22.852], [0.825, 4.162, 18.571], [8.311, 5.128, 10.595], [8.614, 4.009, 21.044], [2.562, 4.022, 17.341], [7.503, 5.76, 21.33], [3.69, 9.264, 22.847], [8.949, 5.763, 22.852], [2.254, 2.265, 21.31], [6.9, 9.309, 19.126], [2.92, 9.256, 17.282], [2.078, 2.295, 19.223], [9.366, 4.44, 13.627], [7.506, 9.261, 21.326], [1.634, 9.299, 19.1], [1.794, 7.491, 17.142], [6.133, 2.259, 22.803], [6.087, 4.008, 20.844], [2.253, 5.766, 21.312], [3.369, 7.516, 21.028], [7.248, 5.769, 19.169], [8.618, 7.511, 21.039], [10.093, 7.512, 22.422], [6.182, 3.904, 18.512], [4.142, 7.916, 18.191], [6.089, 7.505, 20.844], [8.948, 2.259, 22.856], [10.095, 0.512, 22.421], [6.134, 5.757, 22.803], [5.24, 8.088, 15.117], [0.838, 4.014, 20.831], [8.607, 2.044, 17.27], [7.063, 0.592, 17.173], [10.172, 2.49, 18.425], [0.89, 2.265, 22.788], [3.519, 2.225, 17.688], [7.37, 2.121, 19.169], [4.836, 4.013, 22.425], [6.132, 9.261, 22.794], [3.277, 5.972, 17.357], [2.107, 5.842, 19.172], [3.371, 0.513, 21.026], [6.568, 7.897, 16.79], [4.836, 7.512, 22.425], [8.161, 6.664, 12.881], [10.615, 4.869, 16.721], [0.738, 0.694, 18.726], [3.367, 4.018, 21.028], [0.889, 5.763, 22.789], [5.976, 7.294, 18.707], [0.842, 0.519, 20.83], [4.838, 0.512, 22.423], [9.477, 0.075, 18.061], [2.032, 0.676, 17.176], [8.62, 0.511, 21.036], [10.669, 5.405, 14.848], [3.691, 2.264, 22.839], [3.69, 5.766, 22.844], [2.037, 6.024, 11.202], [7.964, 4.729, 12.4], [8.904, 9.379, 15.428], [3.009, 6.144, 13.988], [1.667, 4.721, 13.968], [0.419, 4.031, 12.27], [6.024, 0.644, 18.797], [6.228, 9.666, 14.221], [4.926, 5.536, 18.401], [4.438, 0.147, 17.92], [2.772, 3.719, 12.778], [8.733, 5.544, 17.886], [4.868, 2.239, 19.236], [9.997, 8.592, 12.517], [7.749, 9.223, 9.916], [9.538, 1.487, 15.578]]}, "run_times": ["melt and quench of 2 cells with the learned potential PET-MAD, 64 runs (160 atoms): 2,686 to 5,239 s each on 4 vCPUs (AMD EPYC, Intel Xeon).", "r²SCAN relaxation, 127 runs (160 atoms): 99 to 911 s each on 16 vCPUs (AMD EPYC, Intel Xeon).", "HSE06 single point, 3 runs (160 atoms): 622 to 738 s each on 16 vCPUs (Intel Xeon)."]}